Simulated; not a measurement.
{"property": "core-level binding energies and their shifts (XPS)", "surface": "bare Co(0001)", "species": "HCl (hydrogen chloride), after a reaction on the surface. It is split into Cl (bonded to the surface's Co) and H (bonded to the surface's Co). Within the adsorbate 1 Cl–H bond opened.", "structure_from": "r²SCAN+rVV10 in our DFT code relaxed it, after a search with a learned potential. That search was for the whole adsorbate and met this product on the way, so other products may lie lower, and the barrier to it wasn't calculated. In that functional it lies at -2.33 eV from the clean slab and the free adsorbate.", "series": ["Core levels of the products of the adsorption of the hydrides of Si, P, S and Cl on bare Co(0001), changing the element", "Core levels of the products of the adsorption of the hydrogen halides on bare Co(0001), changing the halogen", "Core levels of the products of the adsorption of chlorinating gases on bare Co(0001), changing the gas", "Core levels of the products of the adsorption of HCl on the close-packed faces of bare metals, changing the metal", "Core levels of the products of the adsorption of HCl on the metals, nitrides and oxides that meet in selective deposition, changing the surface"], "slab": "The slab was cut from the bulk crystal, with 4 atomic layers. The lowest 2 are held at the bulk's places. Here its cell has 64 Co, Cl and H in all, on 0.84 nm², which makes 1.19 of the added species per nm².", "definition": "A binding energy is the energy that takes one electron out of that atom's core shell, with the other electrons relaxed and the nuclei held, as in the main line of an X-ray photoelectron spectrum (XPS). It counts from the Fermi level. For a shift from a gas, the clean face's work function is added. A shift is this line less the other, so that a positive one is a higher binding energy. Its initial-state part is the change in the depth of the shell's Kohn–Sham level without a hole, and its final-state part is the rest, which is negative where the hole is better screened. Satellites, multiplets and vibrations are left out.", "method": "Plane-wave PAW DFT in VASP 6.6.1, in r²SCAN, RPBE and PBEsol, all on that one structure, with a cutoff of 450 eV, real-space projectors, Gaussian smearing of 0.15 eV, a shifted 3×3 mesh, and the Coulomb kernel cut off across the vacuum. The PAW files are Co, Cl_GW and H. Each energy is the difference of two self-consistent total energies, with and without the hole (ΔSCF). The hole is spherical and has no spin, and the rest of the core is frozen. The runs are spin-polarised, with a free moment. The electron goes to the Fermi level. Our own classical correction, for a charge and its mirror image with the calculated dipole, takes out the repulsion of the hole's periodic images. Charges are Bader's, from critic2, and count the hole's own. They're only a rough guide to a shift, since a hole makes its atom's basin swell, and the border between two atoms of one element moves easily. So a species' gain of Bader electrons overstates what the hole draws from the slab, most of all where its atom is bonded to the surface. A bond here is a distance within about 0.4 Å of the sum of two covalent radii.", "scale": "The calculation gives only differences, so each functional is made to match one measured line of each element, which no shift depends on: Cl 2p3/2 at 207.39 eV in HCl gas (as given by Beach, 1985); Co 2p3/2 at 778.06 eV from the Fermi level in CoTe₂ (as given by Shelke et al., 2025).", "known_errors": "Our lab check was on faces of metals, clean and with atoms or small molecules. r²SCAN missed 19 measured shifts of the substrate's own top atoms by 0.07 eV on average, or 20% of their mean size (RPBE by 0.06 eV and PBEsol by 0.06 eV), and by 0.1 at most, and had the right sign in 15 of the 15 of 0.2 eV or more. It missed 34 binding energies by 0.20 eV on average, or 0.05% (RPBE by 0.26 eV and PBEsol by 0.27 eV), and by 0.7 at most. In a change of those from one species or surface to another it missed by 0.29 eV, or 23% of the changes' mean size. That met our own marks. The scale of Co is set in a metallic crystal, and carries over to other materials less well. On such scales r²SCAN's binding energies of gases were off from measurements by -0.1 to +0.1 eV for Sn, -1.2 to -0.3 eV for Ti, -1.1 to -0.3 eV for Cr, +0.3 to +0.4 eV for Fe and +0.2 to +0.9 eV for Co (at most 0.3%), and no other element was tested. A distance between such a line and another element's has that error too, and shifts between like compounds should be surer. On the molecules by which we chose the PAW files, r²SCAN's shifts differed on average from those of all-electron PySCF, whose whole core relaxes, by 0.09 eV for Cl (3%; 7 molecules; 0.03 eV in the final-state part alone) and 0.04 eV for Co (5%; 2 molecules; 0.17 eV in the final-state part alone). In tests on Al, Cu or Ru, a line moved by 0.02 eV on average and 0.07 at most with the holes twice as far apart, at the same coverage (6 holes, in PBEsol); by 0.01 eV on average and 0.02 at most with a finer k-mesh (6 holes, in PBEsol); by 0.04 eV on average and 0.14 at most with a cutoff of 600 eV and exact projectors (6 holes, in r²SCAN). At the top of a tall species the holes' distance moved one by 0.11 eV. No thicker slab of a metal was tested. No shift of a surface species from a free molecule was checked against measurements, and such a one also has the error of the face's vacuum level. The lines are for this coverage, and include the field of the species in the other cells. In three PBEsol tests outside metals, a quarter of the coverage moved a line by 0.14 to 0.37 eV, or 14 to 27% of the species' change to the vacuum level. A line also depends on its structure: bonds 0.02 Å shorter moved one molecule's Hf 4f by 0.22 eV.", "substrate": {"about": "Its own lines are of a hole in a supercell of 36 atoms of the bulk crystal, at the slab's calculated lattice. The scales' crystals have lattices of their own, so even a pure metal's line can differ a little from the one that sets its scale.", "binding_energy_eV": {"Co 2p3/2": {"r²SCAN": 778.42, "RPBE": 778.29, "PBEsol": 778.35}}, "clean_face's_work_function_eV": {"r²SCAN": 5.01, "RPBE": 4.78, "PBEsol": 5.1}, "work_function_with_the_species_in_r²SCAN_eV": 4.98}, "lines": [{"line": "Cl 2p3/2", "atom": "Cl1", "which_is": "Cl, bonded to 3 Co of the surface", "atoms_like_it_with_itself": 1, "bond_lengths_ang": {"surface Co": [2.32, 2.33, 2.34]}, "height_over_the_clean_face's_outermost_heavy_atom_ang": 1.9, "binding_energy_eV": {"r²SCAN": 198.68, "RPBE": 198.74, "PBEsol": 198.74}, "shifts": [{"from": "free HCl's Cl bonded to H", "eV": {"r²SCAN": -3.69, "RPBE": -3.87, "PBEsol": -3.54}, "initial-state_part_in_r²SCAN_eV": 0.66, "final-state_part_in_r²SCAN_eV": -4.35}], "in_r²SCAN": {"bader_charge_without_and_with_the_hole_e": [-0.54, -0.05], "species'_gain_of_bader_electrons_with_the_hole": 0.5, "correction_for_the_hole's_images_already_included_eV": -0.02}}, {"line": "Co 2p3/2", "atom": "Co2", "which_is": "surface Co bonded to 9 Co, and to Cl of the species", "atoms_like_it_with_itself": 3, "bond_lengths_ang": {"Co": "2.42 to 2.55", "species Cl": [2.32]}, "height_over_the_clean_face's_outermost_heavy_atom_ang": 0.1, "doubt": "The atom has a moment, so its measured line is split by the hole's spin, and this is only about the mean of those parts.", "binding_energy_eV": {"r²SCAN": 778.28, "RPBE": 778.1, "PBEsol": 778.15}, "shifts": [{"from": "the substrate's own line", "eV": {"r²SCAN": -0.14, "RPBE": -0.19, "PBEsol": -0.2}, "initial-state_part_in_r²SCAN_eV": -0.17, "final-state_part_in_r²SCAN_eV": 0.03}], "in_r²SCAN": {"bader_charge_without_and_with_the_hole_e": [0.12, 0.0], "moment_without_and_with_the_hole_muB": [1.84, 0.52], "correction_for_the_hole's_images_already_included_eV": 0.0}}, {"line": "Co 2p3/2", "atom": "Co3", "which_is": "surface Co bonded to H and 9 Co", "atoms_like_it_with_itself": 3, "bond_lengths_ang": {"H": [1.73], "Co": "2.41 to 2.49"}, "height_over_the_clean_face's_outermost_heavy_atom_ang": 0.0, "doubt": "The atom has a moment, so its measured line is split by the hole's spin, and this is only about the mean of those parts.", "binding_energy_eV": {"r²SCAN": 778.33, "RPBE": 778.18, "PBEsol": 778.22}, "shifts": [{"from": "the substrate's own line", "eV": {"r²SCAN": -0.08, "RPBE": -0.11, "PBEsol": -0.13}, "initial-state_part_in_r²SCAN_eV": -0.11, "final-state_part_in_r²SCAN_eV": 0.03}], "in_r²SCAN": {"bader_charge_without_and_with_the_hole_e": [0.06, -0.05], "moment_without_and_with_the_hole_muB": [1.78, 0.47], "correction_for_the_hole's_images_already_included_eV": 0.0}}], "agreement_of_the_functionals": {"shifts_whose_sign_they_agree_on": 2, "shifts_whose_sign_they_disagree_on": 0, "other_shifts_within_0.1_eV_of_zero_in_one_or_more": 1, "their_mean_span": "0.15 eV, or 11% of the shifts' mean size"}, "clean_face's_top_atoms'_binding_energies_in_r²SCAN_eV": ["Co bonded to 9 Co, 0.0 Å deep: 778.28", "Co bonded to 12 Co, 1.9 Å deep: 778.47"], "structure": {"about": "In Å, with z along the outward normal. The atoms with lines are numbered, and the rest of the species and the slab's nearest atoms follow.", "cell_ang": [[9.853, 0.0, 0.0], [-4.927, 8.533, 0.0], [0.0, 0.0, 18.0]], "atoms": ["Cl1 0.00 0.00 0.00", "Co2 1.25 -0.75 -1.81", "Co3 -1.26 -4.99 -1.85", "H -1.27 -3.57 -0.87", "Co -0.02 1.46 -1.81", "Co -1.30 -0.73 -1.80", "Co -1.26 -6.40 -3.80", "Co -0.03 -4.27 -3.80", "Co 1.20 -2.13 -3.79", "Co -2.49 -4.28 -3.81", "Co 2.43 -0.01 -3.80", "Co 2.44 -2.86 -1.90", "Co 3.68 -0.72 -1.89", "Co -2.46 -7.11 -1.90", "Co -0.03 -0.01 -3.76", "Co -0.01 -2.88 -1.86", "Co -3.73 -4.99 -1.89", "Co -2.50 -2.86 -1.86", "Co -0.02 -7.13 -1.89", "Co 1.23 -4.99 -1.88", "Co 3.67 -2.14 -3.81", "Co 1.21 -6.41 -3.81", "Co 2.42 -7.11 -1.89", "Co -1.26 -2.13 -3.79", "Co -3.73 -6.41 -3.80"]}, "run_times": ["the ground state of a slab in VASP, in PBEsol and then RPBE and then r²SCAN (66 atoms): 3,782 s on 16 vCPUs (AMD EPYC).", "a core hole of a slab in VASP, in PBEsol and then RPBE and then r²SCAN, 3 runs (66 atoms): 3,182 to 3,812 s each on 16 vCPUs (AMD EPYC, Intel Xeon)."]}